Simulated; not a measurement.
{"film": "amorphous InGaZnO₄", "defect": "one H in an oxygen vacancy", "method": "Plane-wave PAW DFT in VASP 6.6.1, with the potentials In_d, Ga_d_GW, Zn, O and H, at 450 eV, in a periodic amorphous cell of about 72 metal atoms, made self-consistent at the one k-point (¼, ¼, ¼). Each run begins with a rough one in PBEsol, which in a charged cell gives a BRMIX warning, as it starts from neutral atoms. Every run is a single point at a structure that r²SCAN relaxed in our DFT code, in a cell that a learned potential had quenched. A defect's structure is a minimum from a search about one site. It needn't be the lowest there, nor its charge the stable one. The cell has one defect for about 100 O, and a uniform background cancels any charge. Its O are matched to the perfect film's by the least movement, which also names any vacant site, and a distance from the defect is from the nearest of that site and its H. r²SCAN and LAK are meta-GGAs, and HSE06 is a screened hybrid. A quadrupole coupling, as NMR sees it, is C_Q = eQV_zz/h, where V_zz is the largest principal value in size of the electric field gradient at the nucleus, with the atoms at rest and no spin. η is that tensor's asymmetry, from 0 to 1, and near 1 the sign of C_Q means little. Q is 2.85783 for ²H, −25.58 for ¹⁷O, 772 for ¹¹⁵In, 107 for ⁷¹Ga and 122 for ⁶⁷Zn, in mb (Pyykkö, Mol. Phys. 116, 1328, 2018), the last good to 8%. The cores are frozen, so their polarisation is left out. The atoms described are any H, any hydroxyl's O, the nearest metal to any H on metal and, where electrons are trapped, the nearby metal or pair of metals whose spheres gain most s electrons in r²SCAN. Beside an H, those must also match the metals that hold the electrons in our DFT code. If that leaves no O or no metal, the most changed one is added, which is that within 4 Å whose 1s level the defect moves most, up or down. In, Ga and Zn count as bonded to O within 2.65, 2.35 and 2.5 Å, and to H within 2.45, 2.2 and 2.25, and H to O within 1.3.", "film's_making": "The film is modelled by 8 cubic, periodic and stoichiometric cells of 168 atoms, with no surface and no hydrogen of their own. A learned potential cooled each from a melt, at 10 K/ps from 1,900 to 700 K, at no pressure. r²SCAN relaxed the cells to zero pressure, though a cube keeps a shear stress of about 1 GPa, and aged them: it put a vacancy (neutral, and +2) or a proton at each O, or a hydride beside each metal atom, relaxed, undid that and relaxed again, and kept any form that was over 0.04 eV lower with no O–O or metal–metal bond. A wider search can still find lower ones. A sputtered or ALD film isn't made so, and its structure may differ.", "known_errors": "Against PySCF's r²SCAN with all electrons in 11 small molecules, the gradients at In, Ga and Zn were on average 10 to 12% too small with the usual potentials, and 2 to 4% with semicore ones, which free the next s and p shells. With either they were about 4% too small at O, and 3% too large at H. In four cells of amorphous InGaZnO₄, semicore potentials raised In's by 10%, Ga's by 9% and Zn's by 4%. No value here is corrected for that. In five defects' cells with the usual potentials, a cutoff of 600 eV or four k-points moved an element's in r²SCAN by under 1% on average. No larger cell was tried, and no second code has repeated a film.", "lab_check": "Against seven measured couplings of Zn, Ga and O in crystalline oxides and hydroxides, r²SCAN's median miss was 20%, which misses our bar of 15%, LAK's 20% and HSE06's 18%. r²SCAN's were 20 to 26% too small at three Ga, 43% at the one Zn, and up to 17% too large at three O. With semicore potentials, which we tried afterwards, its median miss was 18%. We found none at In or H, or in a film.", "series": "Quadrupole couplings: single H atoms in oxygen vacancies in amorphous InGaZnO₄", "cell": {"name": "cell 4, site 162, from a later search", "atoms_with_no_defect": "In24 Ga24 Zn24 O96", "side_Å": 12.96, "film's_density_g/cm³": 5.84}, "charge": "−1", "hydrogen_is": "H on metal", "metals_about_the_vacant_site_in_the_perfect_film": "InGaZn", "atoms_within_4_Å_of_the_defect_or_described_below,_by_their_numbers_in_this_cell,_xyz_in_Å": "the vacant site: -1.49 -0.92 0.40; H 167: 0.00 0.00 0.00; Ga 27: -0.76 1.20 -0.92; Ga 26: -2.77 -1.09 -0.70; Zn 56: -1.52 -2.62 0.68; In 12: 1.34 -0.86 1.17; O 95: 0.16 0.33 -2.37; Ga 28: 0.63 -1.36 -1.88; In 6: -1.70 0.44 2.42; O 159: -1.27 1.93 0.90; O 101: 2.06 -1.30 -0.69; O 112: -2.44 0.56 -1.45; O 74: 0.46 0.54 2.49; O 78: 0.08 -2.40 1.86; O 128: -0.33 -2.84 -1.28; O 160: 1.60 2.38 0.03; Zn 57: 0.57 2.31 1.66; O 148: -3.56 -2.60 1.75; O 79: -4.63 -0.99 -0.18; O 157: -3.80 0.47 2.23; O 86: -3.11 -2.28 -2.18; O 119: -1.84 -1.20 3.77; O 114: -0.89 3.02 -1.36; Ga 41: -4.81 -1.08 1.76; O 98: -2.33 -4.46 0.13; Ga 46: -0.22 -2.34 3.67", "about_this_form": ["A wider search in r²SCAN has since found a lower form at this site and charge.", "In r²SCAN this form's highest filled level lies over the conduction edge or within 0.3 eV of it, so in a larger cell the band may take its electrons.", "Its H is bonded as at charge +1, and metals nearby trap the two further electrons. Except in Ga-rich films with no In, such forms nearly always lie over their site's form at +1 in HSE06, even with the Fermi level at the conduction edge."], "nuclei": [{"nucleus": "²H of atom 167", "is": "an H on metal", "neighbours_(and_how_many_O_each_metal_has)": "Ga at 1.69 Å (4 O), In at 1.98 Å (4 O); nearest O at 2.40 and 2.48 Å", "C_Q_MHz": {"r²SCAN": 0.072, "LAK": 0.074, "HSE06": 0.075}, "η": {"r²SCAN": 0.17, "LAK": 0.17, "HSE06": 0.16}}, {"nucleus": "¹⁷O of atom 78", "is": "the most changed O within 4 Å", "neighbours_(and_how_many_O_each_metal_has)": "Ga at 1.83 Å (4 O), Zn at 2.01 Å (4 O), In at 2.11 Å (4 O)", "from_the_defect_Å": 2.61, "in_the_perfect_film": "Ga at 1.85 Å (4 O), Zn at 2.05 Å (5 O), In at 2.16 Å (5 O), Zn at 2.23 Å (4 O)", "moved_from_there_Å": 0.43, "in_the_perfect_film_in_r²SCAN": {"C_Q_MHz": 2.26, "η": 0.77}, "C_Q_MHz": {"r²SCAN": 4.79, "LAK": 4.56, "HSE06": 4.98}, "η": {"r²SCAN": 0.36, "LAK": 0.37, "HSE06": 0.35}}, {"nucleus": "⁷¹Ga of atom 27", "is": "the nearest metal to an H on metal", "neighbours": "O at 1.88, 1.88, 1.92 and 2.03 Å; H at 1.69 Å; nearest metal Ga at 3.01 Å", "from_the_defect_Å": 1.69, "in_the_perfect_film": "O at 1.84, 1.85, 1.86 and 1.90 Å; nearest metal Ga at 2.91 Å", "moved_from_there_Å": 0.22, "in_the_perfect_film_in_r²SCAN": {"C_Q_MHz": -19.3, "η": 0.59}, "C_Q_MHz": {"r²SCAN": -11.1, "LAK": -11.3, "HSE06": -11.1}, "η": {"r²SCAN": 0.86, "LAK": 0.86, "HSE06": 0.85}}, {"nucleus": "⁷¹Ga of atom 26", "is": "a metal with a share of the trapped electrons", "neighbours": "O at 1.85, 1.93 and 1.94 Å; nearest metal Zn at 2.40 Å", "from_the_defect_Å": 1.7, "in_the_perfect_film": "O at 1.81, 1.85, 1.86 and 1.87 Å; nearest metal Zn at 2.71 Å", "moved_from_there_Å": 0.25, "s_electrons_gained_in_r²SCAN": 0.13, "in_the_perfect_film_in_r²SCAN": {"C_Q_MHz": -12.4, "η": 0.58}, "C_Q_MHz": {"r²SCAN": -19.4, "LAK": -21.0, "HSE06": -20.8}, "η": {"r²SCAN": 0.88, "LAK": 0.82, "HSE06": 0.84}}, {"nucleus": "⁶⁷Zn of atom 56", "is": "a metal with a share of the trapped electrons", "neighbours": "O at 2.01, 2.09, 2.30 and 2.31 Å; nearest metal Ga at 2.40 Å", "from_the_defect_Å": 1.72, "in_the_perfect_film": "O at 1.97, 1.98, 2.05, 2.25 and 2.29 Å; nearest metal Ga at 2.92 Å", "moved_from_there_Å": 0.28, "s_electrons_gained_in_r²SCAN": 0.08, "in_the_perfect_film_in_r²SCAN": {"C_Q_MHz": -23.8, "η": 0.51}, "C_Q_MHz": {"r²SCAN": 16.6, "LAK": 17.6, "HSE06": 17.7}, "η": {"r²SCAN": 0.38, "LAK": 0.4, "HSE06": 0.44}}], "other_atoms_within_4_Å": {"columns": "the atom (and its neighbours), its distance from the defect in Å, C_Q in MHz in the perfect film in r²SCAN, the same here in r²SCAN, LAK and HSE06, and η here in r²SCAN", "rows": ["In 12 (4 O and 1 H, was 5 O) 1.98 -253 -261 -259 -279 0.26", "O 95 (Ga2Zn) 2.40 6.09 5.26 4.85 5.46 0.10", "Ga 28 (4 O) 2.41 20.0 18.3 18.1 18.8 0.82", "In 6 (5 O, was 6 O) 2.44 131 268 265 280 0.27", "O 159 (InGa2Zn) 2.48 -2.45 -2.16 -2.02 -2.26 0.65", "O 101 (InGaZn) 2.53 4.89 4.71 4.39 4.91 0.69", "O 112 (InGa2) 2.56 5.23 5.62 5.18 5.83 0.41", "O 74 (In2Zn2) 2.59 -1.96 1.32 1.30 1.35 0.85", "O 128 (InGa2Zn) 2.81 2.96 3.29 3.11 3.48 0.90", "O 160 (InGaZn) 2.87 4.38 4.59 4.30 4.77 0.14", "Zn 57 (4 O) 2.90 16.7 16.0 16.4 16.2 0.34", "O 148 (InGa2Zn) 2.99 -2.04 2.37 2.40 2.60 0.84", "O 79 (InGa2Zn) 3.20 3.52 3.37 3.12 3.50 0.53", "O 157 (In2Ga) 3.26 5.27 5.43 5.04 5.69 0.50", "O 86 (InGaZn) 3.34 -3.99 2.88 2.61 3.01 0.93", "O 119 (In3Ga) 3.39 -1.73 -2.25 -2.09 -2.33 0.97", "O 114 (InGa3, was InGa2) 3.43 2.82 2.81 2.69 2.93 0.96", "Ga 41 (5 O) 3.59 9.1 -10.8 -10.9 -11.4 0.93", "O 98 (In2GaZn) 3.65 0.80 1.32 1.15 1.49 0.60", "Ga 46 (4 O) 3.78 26.3 30.5 30.9 31.8 0.14"]}, "run_times": ["r²SCAN ground state, with core levels and field gradients, in VASP, 2 runs (168 atoms): 828 to 1,881 s each on 16 vCPUs (AMD EPYC, Intel Xeon).", "LAK ground state, with core levels and field gradients, in VASP (168 atoms): 756 s on 16 vCPUs (Intel Xeon).", "HSE06 ground state, with core levels and field gradients, in VASP (168 atoms): 2,784 s on 16 vCPUs (Intel Xeon)."]}